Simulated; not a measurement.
{"formula": "ErAu", "space_group": "Pm-3m", "property": "optical response and colour of a metal", "method": {"name": "r²SCAN", "program": "our DFT code", "known_error": "In our tests on 21 metals, its reflectance near 633 nm missed the measured one by 4 percentage points in the median, but by 19 to 28 in copper, TiN and AuAl₂, and in an earlier test by 38 in VN."}, "notes": ["The spectrum is that of independent particles, without local fields or spin–orbit coupling. The free electrons' damping isn't calculated, but taken as 0.1 eV. The transitions between bands are smeared by 0.1 eV, and their lifetimes, which would smooth peaks and dips, are left out.", "A reflectance is a flat surface's at normal incidence, and the colour is that of its mirror reflection in daylight. They and ε are means over polarisations. The film is free-standing and has that mean ε, and the sunlight is AM1.5G. The sphere is far smaller than the wavelength, and a value for a range is a mean over photon energy.", "r²SCAN puts the filled d bands of Au too high, so any transitions from them begin too low, in a true metal by some tenths of an eV. The 4f electrons of Er are held in the core, so every transition from or to them is missing.", "The lowest plasmon is taken as the first energy at which ε₁ rises through zero with an ε₂ under 2, or under 5 if that zero is sharp. The strongest peak of energy loss can lie far higher. Over 8 eV ε₁ often grazes zero, so the plasmon can be many eV wide, and another zero could have counted. Its energy hasn't been tested against measurement.", "The remaining notes are on the crystal's structure and ground state.", "A real form can lie above another if it is made at high pressure or temperature. DFT can also misrank two forms, as r²SCAN puts rutile above anatase, and hcp Co above bcc.", "Er is calculated as trivalent, with its 4f electrons held in the core, so their moment and levels are left out. Its PAW file is pslibrary's, regenerated with an added f projector that was set by agreement with VASP.", "The ground state's values with spin–orbit coupling are our DFT code's without it, plus the changes that VASP finds in r²SCAN, since our DFT code can't add it with our PAW files that hold 4f electrons in the core."], "structure": {"cell": {"a": 3.537}, "sites": [["Er", "1a", 0, 0, 0], ["Au", "1b", 0.5, 0.5, 0.5]], "relaxed_in": "r²SCAN", "starting_structure": "a measured one from the Crystallography Open Database"}, "values": {"unscreened_plasma_energy_of_free_electrons_eV": 5.79, "lowest_plasmon_eV": 11.7, "interband_onset_eV": null, "reflectance_percent": {"450 nm": 33, "550 nm": 41, "633 nm": 62, "650 nm": 66}, "permittivity_at_633_nm": {"ε1": -5.6, "ε2": 5.3}, "interband_ε2": {"0.5 eV": 41, "0.75 eV": 42, "1 eV": 41, "1.25 eV": 17, "1.5 eV": 7.7, "2 eV": 4.9, "3 eV": 6.9, "5 eV": 6.5}, "plasmonic_quality_−ε1/ε2_at_633_nm": 1.1, "colour_CIELAB": {"L*": 72, "a*": 12, "b*": 13, "C*": 18}, "sunlight_absorbed_by_an_opaque_piece_percent": 35, "daylight_through_a_10_nm_film_percent": 55, "absorption_of_a_small_sphere_in_water_um2_per_um3": {"400 to 700 nm": 32, "700 to 1350 nm": 4.1}, "mean_interband_ε2_from_800_to_2500_nm": 30}, "ground_state": {"method": "r²SCAN", "program": "our DFT code", "energy_above_hull_meV_per_atom": 32, "magnetic_order_without_4f_moments": "none"}, "notes_on_the_results": {"notes": ["The mean ε₁ first rises through zero at 2.47 eV, but with an ε₂ of 6.4 that is too damped to count as a plasmon. The lowest zero that is sharp, or has little loss, is the plasmon at 11.70 eV.", "Up to 8 eV, the mean ε₂ of the transitions between bands has local peaks of 42 at 0.7 eV and 8.1 at 3.7 eV. It is already over 1 at 0.3 eV, the lowest energy that is looked at, so no onset is given. A clear window, in which it stays under 1 just above the plasmon, is looked for only where the plasmon lies under 5 eV.", "Between 0.5 and 5 eV, a small sphere of it in water absorbs with its most prominent peak at 2.10 eV, where its cross-section for each volume is 41 μm² per μm³ and ε is −3.4 + 5.6i. By 5 eV that cross-section has risen further, to 52. The sphere's plasmon needs ε₁ near −3.5 and a small ε₂.", "The remaining notes are on the crystal's structure and ground state.", "The crystal lies 32 meV per atom above another structure of this formula, one from the Materials Project in space group Cmcm."]}, "run_times": {"this_property": ["Our DFT code, r²SCAN single point with independent-particle optics (2 atoms, 1,372 k-points, 19 empty bands, k·p interpolation between the k-points): 17 s on 4 vCPUs (AMD EPYC)."]}}